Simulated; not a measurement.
{"property": "core-level binding energies and their shifts (XPS)", "surface": "bare Ir(111)", "species": "SiH4 (silane), after a reaction on the surface. It is split into SiH (bonded to the surface's Ir) and 3 × H (bonded to the surface's Ir). Within the adsorbate 3 Si–H bonds opened.", "series": ["Core levels of the products of the adsorption of the hydrides of Si, P, S and Cl on bare Ir(111), changing the element", "Core levels of the products of the adsorption of the chlorosilanes on bare Ir(111), changing the number of Cl", "Core levels of the products of the adsorption of the methylsilanes on bare Ir(111), changing the number of methyl groups", "Core levels of the products of the adsorption of the dimethylaminosilanes on bare Ir(111), changing the number of amino groups", "Core levels of the products of the adsorption of SiHx on bare Ir(111), changing the number of H", "Core levels of the products of the adsorption of the compounds SiX4 on bare Ir(111), changing the ligands", "Core levels of the products of the adsorption of the compounds MH4 on bare Ir(111), changing the central atom M", "Core levels of the products of the adsorption of SiH4 on the close-packed faces of bare metals, changing the metal"], "slab": "The slab was cut from the bulk crystal, with 4 atomic layers. The lowest 2 are held at the bulk's places. Here its cell has 64 Ir, Si and 4 H in all, on 1.02 nm², which makes 0.98 of the added species per nm².", "definition": "A binding energy is the energy that takes one electron out of that atom's core shell, with the other electrons relaxed and the nuclei held, as in the main line of an X-ray photoelectron spectrum (XPS). It counts from the Fermi level. For a shift from a gas, the clean face's work function is added. A shift is this line less the other, so that a positive one is a higher binding energy. Its initial-state part is the change in the depth of the shell's Kohn–Sham level without a hole, and its final-state part is the rest, which is negative where the hole is better screened. Satellites, multiplets and vibrations are left out.", "method": "Plane-wave PAW DFT in VASP 6.6.1, in r²SCAN, RPBE and PBEsol, all on that one structure, with a cutoff of 450 eV, real-space projectors, Gaussian smearing of 0.15 eV, a shifted 3×3 mesh, and the Coulomb kernel cut off across the vacuum. The PAW files are Ir, Si_GW and H. Each energy is the difference of two self-consistent total energies, with and without the hole (ΔSCF). The hole is spherical and has no spin, and the rest of the core is frozen. The runs have no spin. The electron goes to the Fermi level. Our own classical correction, for a charge and its mirror image with the calculated dipole, takes out the repulsion of the hole's periodic images. Charges are Bader's, from critic2, and count the hole's own. They're only a rough guide to a shift, since a hole makes its atom's basin swell, and the border between two atoms of one element moves easily. So a species' gain of Bader electrons overstates what the hole draws from the slab, most of all where its atom is bonded to the surface. A bond here is a distance within about 0.4 Å of the sum of two covalent radii. For H that is 0.3 Å, so a line's fragment may be named without an H that bridges to the surface.", "scale": "The calculation gives only differences, so each functional is made to match one measured line of each element, which no shift depends on: Si 2p3/2 at 107.1 eV in SiH4 gas (our estimate from the 107.3 eV that Ozaki et al., 2016 give for Si 2p, which we take for the doublet's centre); Ir 4f7/2 at 60.8 eV from the Fermi level in iridium (as given by the X-Ray Data Booklet).", "known_errors": "Our lab check was on faces of metals, clean and with atoms or small molecules. r²SCAN missed 19 measured shifts of the substrate's own top atoms by 0.07 eV on average, or 20% of their mean size (RPBE by 0.06 eV and PBEsol by 0.06 eV), and by 0.1 at most, and had the right sign in 15 of the 15 of 0.2 eV or more. It missed 34 binding energies by 0.20 eV on average, or 0.05% (RPBE by 0.26 eV and PBEsol by 0.27 eV), and by 0.7 at most. In a change of those from one species or surface to another it missed by 0.29 eV, or 23% of the changes' mean size. That met our own marks. It had no case like this one, with such a species on this sort of substrate, so these values' errors may be larger. On the molecules by which we chose the PAW files, r²SCAN's shifts differed on average from those of all-electron PySCF, whose whole core relaxes, by 0.18 eV for Si (7%; 6 molecules; 0.11 eV in the final-state part alone). No all-electron calculation has tested the frozen core of Ir. In tests on Al, Cu or Ru, a line moved by 0.02 eV on average and 0.07 at most with the holes twice as far apart, at the same coverage (6 holes, in PBEsol); by 0.01 eV on average and 0.02 at most with a finer k-mesh (6 holes, in PBEsol); by 0.04 eV on average and 0.14 at most with a cutoff of 600 eV and exact projectors (6 holes, in r²SCAN). At the top of a tall species the holes' distance moved one by 0.11 eV. No thicker slab of a metal was tested. No shift of a surface species from a free molecule was checked against measurements, and such a one also has the error of the face's vacuum level. The lines are for this coverage, and include the field of the species in the other cells. In three PBEsol tests outside metals, a quarter of the coverage moved a line by 0.14 to 0.37 eV, or 14 to 27% of the species' change to the vacuum level. A line also depends on its structure: bonds 0.02 Å shorter moved one molecule's Hf 4f by 0.22 eV.", "substrate": {"about": "Its own lines are of a hole in a supercell of 64 atoms of the bulk crystal, at the slab's calculated lattice. The scales' crystals have lattices of their own, so even a pure metal's line can differ a little from the one that sets its scale.", "binding_energy_eV": {"Ir 4f7/2": {"r²SCAN": 60.81, "RPBE": 60.81, "PBEsol": 60.81}}, "clean_face's_work_function_eV": {"r²SCAN": 5.56, "RPBE": 5.35, "PBEsol": 5.64}, "work_function_with_the_species_in_r²SCAN_eV": 4.95}, "lines": [{"line": "Si 2p3/2", "atom": "Si1", "which_is": "Si in SiH, bonded to H, and to 3 Ir of the surface", "atoms_like_it_with_itself": 1, "bond_lengths_ang": {"H": [1.48], "surface Ir": [2.28, 2.32, 2.32]}, "height_over_the_clean_face's_outermost_heavy_atom_ang": 1.8, "binding_energy_eV": {"r²SCAN": 99.86, "RPBE": 99.88, "PBEsol": 99.94}, "shifts": [{"from": "free SiH4's Si bonded to 4 H", "eV": {"r²SCAN": -1.68, "RPBE": -1.87, "PBEsol": -1.52}, "initial-state_part_in_r²SCAN_eV": 2.08, "final-state_part_in_r²SCAN_eV": -3.76}], "in_r²SCAN": {"bader_charge_without_and_with_the_hole_e": [2.03, 0.66], "species'_gain_of_bader_electrons_with_the_hole": 2.03, "correction_for_the_hole's_images_already_included_eV": 0.0}}, {"line": "Ir 4f7/2", "atom": "Ir2", "which_is": "surface Ir bonded to H and 9 Ir, and to Si of the species", "atoms_like_it_with_itself": 3, "bond_lengths_ang": {"H": [1.6], "Ir": "2.66 to 2.87", "species Si": [2.32]}, "height_over_the_clean_face's_outermost_heavy_atom_ang": 0.2, "binding_energy_eV": {"r²SCAN": 60.79, "RPBE": 60.77, "PBEsol": 60.73}, "shifts": [{"from": "the substrate's own line", "eV": {"r²SCAN": -0.02, "RPBE": -0.04, "PBEsol": -0.07}, "initial-state_part_in_r²SCAN_eV": -0.29, "final-state_part_in_r²SCAN_eV": 0.27}], "in_r²SCAN": {"bader_charge_without_and_with_the_hole_e": [-0.41, -0.53], "range_of_the_like_atoms'_initial-state_shifts_from_this_one_eV": [-0.19, 0.0], "correction_for_the_hole's_images_already_included_eV": 0.0}}, {"line": "Ir 4f7/2", "atom": "Ir3", "which_is": "surface Ir bonded to H and 9 Ir", "atoms_like_it_with_itself": 2, "bond_lengths_ang": {"H": [1.94], "Ir": "2.64 to 2.76"}, "height_over_the_clean_face's_outermost_heavy_atom_ang": 0.0, "binding_energy_eV": {"r²SCAN": 60.35, "RPBE": 60.36, "PBEsol": 60.37}, "shifts": [{"from": "the substrate's own line", "eV": {"r²SCAN": -0.46, "RPBE": -0.45, "PBEsol": -0.44}, "initial-state_part_in_r²SCAN_eV": -0.46, "final-state_part_in_r²SCAN_eV": 0.0}], "in_r²SCAN": {"bader_charge_without_and_with_the_hole_e": [-0.03, -0.19], "correction_for_the_hole's_images_already_included_eV": 0.0}}], "agreement_of_the_functionals": {"shifts_whose_sign_they_agree_on": 2, "shifts_whose_sign_they_disagree_on": 0, "other_shifts_within_0.1_eV_of_zero_in_one_or_more": 1, "their_mean_span": "0.14 eV, or 20% of the shifts' mean size"}, "clean_face's_top_atoms'_binding_energies_in_r²SCAN_eV": ["Ir bonded to 9 Ir, 0.0 Å deep: 60.34", "Ir bonded to 12 Ir, 2.2 Å deep: 60.96"], "structure": {"about": "In Å, with z along the outward normal. The atoms with lines are numbered, and the rest of the species and the slab's nearest atoms follow.", "cell_ang": [[10.844, 0.0, 0.0], [-5.422, 9.391, 0.0], [0.0, 0.0, 20.0]], "atoms": ["Si1 0.00 0.00 0.00", "Ir2 -0.06 1.69 -1.59", "Ir3 4.05 -0.74 -1.74", "H -0.04 0.02 1.48", "H -0.10 2.20 -0.07", "H 2.64 -1.53 -0.67", "H -1.96 -1.01 -0.07", "Ir 1.35 -0.78 -1.66", "Ir -1.50 -0.80 -1.59", "Ir 6.69 -0.75 -1.77", "Ir 1.32 3.96 -1.77", "Ir 5.37 0.02 -3.93", "Ir -1.42 3.98 -1.77", "Ir 5.36 1.61 -1.77", "Ir 4.02 -2.32 -3.94", "Ir 2.65 0.03 -3.93", "Ir 5.38 -3.11 -1.77", "Ir 2.70 1.62 -1.77", "Ir -2.81 1.62 -1.77", "Ir 2.67 -3.14 -1.74", "Ir -1.39 2.36 -3.92", "Ir 1.30 2.36 -3.92", "Ir -0.04 0.02 -3.90"]}, "run_times": ["the ground state of a slab in VASP, in PBEsol and then RPBE and then r²SCAN (69 atoms): 2,647 s on 16 vCPUs (AMD EPYC).", "a core hole of a slab in VASP, in PBEsol and then RPBE and then r²SCAN, 3 runs (69 atoms): 2,030 to 2,427 s each on 16 vCPUs (AMD EPYC)."]}